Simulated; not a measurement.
{"formula": "MgPd15Bi4", "space_group": "P4/mmm", "property": "Bader charges", "method": {"name": "r²SCAN, with Bader's analysis of the density", "program": "our DFT code", "known_error": "In our tests on over 100 crystals, our DFT code's and VASP's mean charges of an element differed by 0.01 e in the median, and by about 0.3 e at most, in perchlorates, where our DFT code's match a calculation with all the electrons."}, "notes": ["Sites are numbered by element in the order of the structure's list, and are given only where an element's atoms differ by 0.05 e or more.", "A Bader charge is not an oxidation state: in a salt it's usually smaller, and in an alloy it also counts how the atoms share the space.", "Our own script averages the atoms' charges, and gives any maximum of the density on a bond between two like atoms of a non-metal or metalloid to those atoms.", "Electrons between the atoms, as in an electride, count as an atom's unless the density has a maximum there.", "The values leave out spin–orbit coupling."], "values": {"mean_charges_e": {"Mg": 1.61, "Pd": -0.29, "Bi": 0.68}, "charges_of_unlike_sites_e": {"Pd1": -0.49, "Pd2": -0.21, "Pd3": -0.23, "Pd4": -0.22, "Pd5": -0.42, "Pd6": -0.21}, "mean_basin_volumes_Å3": {"Mg": 5.6, "Pd": 17.1, "Bi": 18.6}}, "structure": {"cell": {"a": 4.081, "c": 20.201}, "sites": [["Mg", "1a", 0, 0, 0], ["Pd", "1c", 0.5, 0.5, 0], ["Pd", "2e", 0, 0.5, 0.5], ["Pd", "2h", 0.5, 0.5, 0.1992], ["Pd", "2h", 0.5, 0.5, 0.3992], ["Pd", "4i", 0, 0.5, 0.0938], ["Pd", "4i", 0, 0.5, 0.2972], ["Bi", "2g", 0, 0, 0.1896], ["Bi", "2g", 0, 0, 0.3971]], "relaxed_in": "r²SCAN", "starting_structure": "a calculated one from the Alexandria database"}, "ground_state": {"method": "r²SCAN", "program": "our DFT code", "energy_above_hull_meV_per_atom": 10, "magnetic_order": "none"}, "run_times": {"this_property": ["Our DFT code, r²SCAN single point with Bader charges (20 atoms, 676 k-points): 56 s on 16 vCPUs (Intel Xeon)."]}}